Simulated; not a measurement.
{"formula": "La8AuAl2", "space_group": "C2/m", "property": "plasma frequency and Fermi velocity", "method": {"name": "r²SCAN", "program": "The DFT code and BoltzTraP2 26.3.1", "known_error": "In our tests on 28 metals, its plasma frequencies missed the measured ones by 13% in the median and were mostly too high, most of all in the magnets Fe and FeSn, at 1.7 and 2.6 times the measured."}, "notes": ["BoltzTraP2 interpolated the bands from 3630 irreducible k-points. The sums over the Fermi surface are at 300 K, without spin–orbit coupling. The plasma frequency is Drude's, unscreened. All electrons are taken to have one mean free path λ, which isn't calculated. Correlations that make electrons heavier are left out."], "structure": {"cell": {"a": 19.371, "b": 5.355, "c": 6.956, "beta": 104.82}, "sites": [["La", "4i", 0.0944, 0, 0.4532], ["La", "4i", 0.1587, 0, 0.9581], ["La", "4i", 0.289, 0, 0.7262], ["La", "4i", 0.4851, 0, 0.2207], ["Au", "2a", 0, 0, 0], ["Al", "4i", 0.3196, 0, 0.282]], "relaxed_in": "r²SCAN", "starting_structure": "a calculated one from the Alexandria database"}, "values": {"plasma_frequency_eV": 2.15, "rms_fermi_velocity_1e5_m_per_s": 2.58, "resistivity_times_mean_free_path_1e-16_ohm_m2": 29.1, "lowest_plasma_frequency_eV": 1.89, "highest_plasma_frequency_eV": 2.35, "resistivity_times_mean_free_path_along_best_axis_1e-16_ohm_m2": 25.3, "resistivity_times_mean_free_path_along_worst_axis_1e-16_ohm_m2": 36.1}, "ground_state": {"method": "r²SCAN", "program": "dft", "energy_above_hull_meV_per_atom": 34, "magnetic_order": "none"}, "notes_on_the_results": {"notes": ["The plasma frequency is 2.35 eV at 17° from c, 2.20 along b and 1.89 at 17° from the normal to the bc plane, with a root mean square of 2.15. On their own k-mesh, these sums have 0.84 states per eV and atom at the Fermi level.", "The resistivity times λ is 25.3 × 10⁻¹⁶ Ω m² at 21° from c, 27.9 along b and 36.1 at 15° from [101], with a harmonic mean of 29.1."]}, "run_times": {"this_property": ["r²SCAN single point with band energies, 11 runs (11 atoms, 144 k-points): from 18 s (bands at 70 k-points) to 82 s (bands at 1,332 k-points) on 16 vCPUs (AMD EPYC), summing to 8.2 min.", "BoltzTraP2, band interpolation and Boltzmann transport, 4 runs (11 atoms, 9 bands): from 4 s (70 irreducible k-points) to 11 s (1,332 irreducible k-points) on 4 vCPUs (AMD EPYC), summing to 23 s.", "BoltzTraP2, band interpolation and Boltzmann transport (11 atoms, 9 bands, 3,630 irreducible k-points): 29 s on 32 vCPUs (Intel Xeon).", "Together these used 2.5 vCPU-hours."]}}